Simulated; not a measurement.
{"material": "amorphous Ta₉₃Ge₇ oxide", "family": "optical oxide films and glasses", "design": {"base": "Ta", "second": "Ge", "second_percent": 7, "third": null, "third_percent": 0, "fourth": null, "fourth_percent": 0}, "nominal_atomic_percent": {"Ge": 2.02, "O": 71.14, "Ta": 26.84}, "method": "One cell of this glass, which learned potentials quenched from the melt and DFT then relaxed. One cell's values scatter about the glass's. Springs kept the hot anions from pairing. So fast a quench leaves more disorder than a real glass has, and the composition may really crystallise or unmix. VASP then calculated the cells in r²SCAN+rVV10 at one k-point, without spin. A cell counts as relaxed if no force is over 0.15 eV/Å. A learned potential proposes how the ions follow a strain or a field, and directions in which it slides are pinned. That can leave one cell's modulus a fifth too high. The moduli are Voigt's averages, an upper bound. Neighbours are counted within 1.32 times the cation's usual distance to its three nearest anions, and their means are over the cations. The mean bond length averages each kind of bond's median. The formation energy is from the elements' crystals and molecules, whose runs had their own cutoff and k-meshes, with no correction. The electrons' responses are plain r²SCAN's. The spectrum is of independent electrons on a finer mesh, with the empty bands raised by HSE06's shift. Tauc's line is fitted where α is 30,000 to 200,000 per cm, and no gap is given where it ends well below the cells' lowest transitions. The index is at 633 nm, from ε∞ in a finite field, with that spectrum's dispersion.", "check_against_measurements": {"summary": "Against measurements on dense films and bulk glasses of oxides and oxynitrides, this method's mean error, and its root-mean-square error in a change, were: density 1% low and 5% (45 cases); Young's modulus 18% low and 21% (29 cases); index 1% high and 3% (34 cases); dielectric constant κ 3% low and 37% (76 cases); Tauc gap 13% low and 23% (31 cases, and 1 with no value). Over amorphous materials of all sorts, they were 1% high and 2% for 50 bond lengths, and 1% high and 13% for 53 coordination numbers. No formation energy or thermal conductivity was compared.", "properties": {"density": {"bar": "met", "least_change_taken_as_resolved": "12%"}, "Young's modulus": {"bar": "missed, with an error in a change of 21% (23% among films), against a bar of 11% and 64% for predicting no change", "least_change_taken_as_resolved": "26%"}, "refractive index": {"bar": "missed, with an error in a change of 4.1% among films, against a bar of 3.5% and 19% for predicting no change", "least_change_taken_as_resolved": "7%"}, "dielectric constant κ": {"bar": "missed, with an error in a change of 37% (45% among films), against a bar of 15% and 90% for predicting no change", "least_change_taken_as_resolved": "57%"}, "Tauc gap": {"bar": "missed, with an error in a change of 23%, against a bar of 9% and 39% for predicting no change", "least_change_taken_as_resolved": "26%"}, "mean bond length": {"bar": "missed, with an error in a change of 2.7% among films, against a bar of 2% and 22% for predicting no change", "least_change_taken_as_resolved": "4%"}, "mean coordination number": {"bar": "missed, with an error in a change of 13% (15% among films), against a bar of 10% and 69% for predicting no change", "least_change_taken_as_resolved": "17%"}}}, "atoms_in_the_cell": {"Ge": 2, "O": 69, "Ta": 26}, "density_g_per_cm3": 7.501, "youngs_modulus_gpa": 103.356, "mean_coordination": 5.679, "mean_bond_length_angstrom": 1.963, "formation_energy_ev_per_atom": -2.945, "bulk_modulus_gpa": 63.458, "shear_modulus_gpa": 42.064, "failures": [], "structure_from_the_learned_potential": {"cubic_cell_side_angstrom": 11.047, "positions_angstrom": {"Ge": [[1.83, 2.248, 1.978], [2.477, 4.695, 5.522]], "O": [[5.653, 5.121, 4.203], [9.919, 6.244, 8.185], [2.305, 10.613, 3.513], [0.861, 2.13, 3.402], [5.656, 3.091, 9.777], [3.175, 1.163, 5.991], [9.326, 2.225, 2.596], [7.141, 7.339, 4.808], [1.022, 7.68, 5.463], [8.181, 9.954, 0.863], [2.652, 6.656, 0.142], [7.517, 7.863, 1.902], [4.586, 3.23, 6.96], [8.458, 8.477, 9.981], [5.754, 2.461, 3.512], [0.103, 5.836, 2.107], [3.65, 3.764, 4.643], [10.08, 7.966, 3.439], [3.292, 9.104, 5.256], [9.875, 3.278, 4.925], [9.905, 6.191, 5.553], [6.801, 1.615, 7.97], [10.732, 9.324, 1.148], [9.78, 0.715, 0.244], [9.633, 1.085, 7.182], [0.371, 0.363, 5.491], [1.0, 5.09, 10.126], [4.992, 8.414, 0.14], [4.328, 3.914, 0.788], [6.708, 6.812, 10.35], [2.836, 3.329, 9.359], [4.944, 7.742, 3.146], [8.125, 10.423, 8.173], [7.025, 1.108, 2.042], [1.329, 1.192, 8.041], [6.151, 1.437, 5.551], [8.186, 5.291, 3.354], [10.114, 10.842, 3.159], [1.259, 5.2, 4.39], [7.636, 4.821, 9.494], [4.929, 7.928, 6.741], [6.845, 10.095, 5.989], [3.487, 2.011, 2.368], [8.445, 0.979, 4.875], [6.504, 10.21, 10.103], [10.207, 9.164, 7.018], [3.113, 6.169, 6.269], [6.038, 5.683, 1.425], [7.618, 7.355, 7.665], [7.711, 1.324, 10.305], [7.243, 4.091, 5.87], [3.173, 9.358, 1.338], [3.47, 8.234, 8.748], [1.4, 0.95, 0.877], [9.679, 3.515, 0.352], [10.509, 10.487, 9.368], [6.918, 3.36, 0.899], [9.586, 6.237, 10.867], [1.636, 3.753, 1.061], [5.015, 1.058, 0.358], [4.465, 5.438, 9.859], [2.122, 7.742, 3.085], [1.747, 9.817, 7.027], [7.709, 9.966, 3.53], [5.04, 10.55, 3.472], [4.141, 0.981, 8.609], [1.753, 9.594, 10.284], [1.882, 3.618, 6.757], [1.284, 7.3, 7.907]], "Ta": [[0.434, 10.608, 0.106], [9.147, 9.317, 2.517], [0.649, 6.875, 3.688], [10.233, 1.475, 4.096], [6.376, 6.432, 3.114], [3.183, 8.326, 10.618], [6.066, 4.853, 10.688], [8.482, 2.138, 0.93], [10.812, 5.017, 0.468], [6.599, 0.462, 3.841], [2.855, 4.676, 10.656], [8.775, 4.762, 4.994], [6.84, 8.539, 0.185], [5.709, 1.278, 9.579], [2.882, 7.948, 6.893], [0.042, 10.978, 7.52], [8.515, 10.593, 10.023], [6.661, 8.226, 6.339], [7.749, 0.635, 6.758], [2.984, 2.326, 7.693], [8.434, 6.542, 9.307], [5.45, 3.39, 5.263], [3.602, 9.139, 3.096], [10.77, 7.405, 6.913], [2.23, 10.792, 5.362], [5.184, 2.392, 1.638]]}}, "structure_relaxed_by_dft": {"cubic_cell_side_angstrom": 10.964, "positions_angstrom": {"Ge": [[1.831, 2.268, 2.019], [2.454, 4.627, 5.496]], "O": [[5.584, 5.114, 4.176], [9.867, 6.106, 8.092], [2.235, 10.535, 3.465], [0.901, 2.154, 3.468], [5.574, 3.005, 9.757], [3.178, 1.182, 5.945], [9.313, 2.234, 2.566], [7.154, 7.28, 4.75], [1.099, 7.629, 5.465], [8.062, 9.895, 0.836], [2.571, 6.627, 0.133], [7.518, 7.777, 1.875], [4.545, 3.255, 6.964], [8.409, 8.415, 9.896], [5.753, 2.459, 3.506], [0.054, 5.811, 2.114], [3.621, 3.704, 4.599], [10.014, 7.954, 3.475], [3.308, 9.047, 5.179], [9.785, 3.279, 4.908], [9.924, 6.186, 5.438], [6.733, 1.629, 7.955], [10.648, 9.203, 1.111], [9.725, 0.676, 0.239], [9.55, 1.104, 7.177], [0.353, 0.359, 5.469], [0.964, 5.032, 10.01], [4.91, 8.337, 0.248], [4.289, 3.907, 0.797], [6.614, 6.777, 10.173], [2.799, 3.23, 9.356], [4.917, 7.721, 3.085], [7.995, 10.289, 8.066], [6.994, 1.109, 2.04], [1.326, 1.171, 8.02], [6.065, 1.455, 5.557], [8.119, 5.217, 3.298], [10.05, 10.781, 3.118], [1.246, 5.121, 4.355], [7.576, 4.751, 9.395], [4.945, 7.876, 6.638], [6.772, 10.086, 5.834], [3.485, 2.015, 2.405], [8.368, 1.01, 4.839], [6.398, 10.104, 9.99], [10.148, 9.088, 6.981], [3.138, 6.091, 6.233], [6.003, 5.667, 1.366], [7.629, 7.317, 7.571], [7.643, 1.274, 10.237], [7.191, 4.11, 5.868], [3.006, 9.357, 1.273], [3.528, 8.193, 8.658], [1.4, 0.988, 0.895], [9.612, 3.471, 0.288], [10.421, 10.394, 9.305], [6.878, 3.354, 0.903], [9.495, 6.208, 10.791], [1.602, 3.775, 1.104], [4.942, 0.985, 0.401], [4.388, 5.39, 9.728], [2.109, 7.658, 3.068], [1.764, 9.744, 6.976], [7.648, 9.896, 3.479], [4.963, 10.489, 3.402], [4.091, 0.887, 8.541], [1.711, 9.532, 10.073], [1.84, 3.577, 6.747], [1.328, 7.236, 7.899]], "Ta": [[0.475, 10.525, 0.128], [9.085, 9.244, 2.478], [0.617, 6.8, 3.695], [10.164, 1.477, 4.089], [6.329, 6.395, 3.068], [3.131, 8.282, 10.507], [5.991, 4.791, 10.565], [8.418, 2.109, 0.924], [10.727, 4.971, 0.465], [6.521, 0.453, 3.857], [2.812, 4.642, 10.587], [8.711, 4.773, 4.962], [6.756, 8.448, 0.185], [5.644, 1.166, 9.546], [2.9, 7.879, 6.815], [0.044, 10.889, 7.474], [8.475, 10.472, 9.93], [6.673, 8.212, 6.259], [7.676, 0.673, 6.728], [2.974, 2.296, 7.671], [8.383, 6.47, 9.215], [5.415, 3.388, 5.262], [3.524, 9.074, 3.027], [10.737, 7.329, 6.895], [2.229, 10.726, 5.321], [5.172, 2.367, 1.633]]}}, "run_times": ["melt and quench on the learned potential PET-MAD-S 1.6 (with VASP's single points, to correct its pressure), 6 runs (97 atoms): 5,132 to 7,922 s each on 4 vCPUs (AMD EPYC).", "r²SCAN+rVV10 relaxation in VASP, 6 runs (97 atoms): 498 to 4,452 s each on 16 vCPUs (AMD EPYC, Intel Xeon).", "r²SCAN response to a field in VASP, 4 runs (97 atoms): 1,584 to 2,979 s each on 16 vCPUs (AMD EPYC, Intel Xeon).", "r²SCAN+rVV10 force constants in VASP, 4 runs (97 atoms): 929 to 1,106 s each on 16 vCPUs (AMD EPYC).", "r²SCAN+rVV10 elastic constants in VASP, 5 runs (97 atoms): 1,385 to 2,416 s each on 16 vCPUs (AMD EPYC, Intel Xeon).", "HSE06 levels in VASP, 4 runs (97 atoms): 218 to 401 s each on 16 vCPUs (AMD EPYC, Intel Xeon).", "r²SCAN optical spectrum in VASP, 4 runs (97 atoms): 626 to 962 s each on 16 vCPUs (AMD EPYC).", "r²SCAN+rVV10 elastic constants in VASP, with no result: 1,621 s on 16 vCPUs (Intel Xeon)."]}